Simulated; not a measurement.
{"formula": "SrMg8Al4", "space_group": "I4/mmm", "property": "plasma frequency and Fermi velocity", "method": {"name": "r²SCAN", "program": "The DFT code and BoltzTraP2 26.3.1", "known_error": "In our tests on 28 metals, its plasma frequencies missed the measured ones by 13% in the median and were mostly too high, most of all in the magnets Fe and FeSn, at 1.7 and 2.6 times the measured."}, "notes": ["BoltzTraP2 interpolated the bands from 1269 irreducible k-points. The sums over the Fermi surface are at 300 K, without spin–orbit coupling. The plasma frequency is Drude's, unscreened. All electrons are taken to have one mean free path λ, which isn't calculated. Correlations that make electrons heavier are left out."], "structure": {"cell": {"a": 10.004, "c": 5.697}, "sites": [["Sr", "2a", 0, 0, 0], ["Mg", "8i", 0.3525, 0, 0], ["Mg", "8j", 0.2818, 0.5, 0], ["Al", "8f", 0.25, 0.25, 0.25]], "relaxed_in": "r²SCAN", "starting_structure": "a calculated one from the Alexandria database"}, "values": {"plasma_frequency_eV": 4.82, "rms_fermi_velocity_1e5_m_per_s": 7.13, "resistivity_times_mean_free_path_1e-16_ohm_m2": 16.4, "lowest_plasma_frequency_eV": 4.12, "highest_plasma_frequency_eV": 5.97, "resistivity_times_mean_free_path_along_best_axis_1e-16_ohm_m2": 11.7, "resistivity_times_mean_free_path_along_worst_axis_1e-16_ohm_m2": 20.4}, "ground_state": {"method": "r²SCAN", "program": "dft", "energy_above_hull_meV_per_atom": 17, "magnetic_order": "none"}, "notes_on_the_results": {"notes": ["The plasma frequency is 4.12 eV in the ab plane and 5.97 along c, with a root mean square of 4.82. On their own k-mesh, these sums have 0.38 states per eV and atom at the Fermi level.", "The resistivity times λ is 20.4 × 10⁻¹⁶ Ω m² in the ab plane and 11.7 along c, with a harmonic mean of 16.4."]}, "run_times": {"this_property": ["r²SCAN single point with band energies (13 atoms, 160 k-points, bands at 36 k-points): 15 s on 4 vCPUs (AMD EPYC).", "r²SCAN single point with band energies, 7 runs (13 atoms, 160 k-points): from 9 s (bands at 84 k-points) to 39 s (bands at 1,269 k-points) on 16 vCPUs (AMD EPYC), summing to 2.2 min.", "BoltzTraP2, band interpolation and Boltzmann transport, 5 runs (13 atoms, 7 bands): from 7 s (36 irreducible k-points) to 26 s (1,269 irreducible k-points) on 4 vCPUs (AMD EPYC), summing to 60 s.", "r²SCAN single point with band energies (13 atoms, 160 k-points, bands at 320 k-points): 16 s on 16 vCPUs (AMD EPYC).", "Together these used 45 vCPU-minutes."]}}